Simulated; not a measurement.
{"formula": "Cs2Ni2RhS4", "space_group": "Fmmm", "property": "electric field gradients and quadrupole couplings", "method": {"name": "r²SCAN+rVV10", "program": "our DFT code", "known_error": "In our tests on 74 crystals, none a known magnet or with a U, 83 quadrupole couplings lay typically 10% from the measured ones, but small ones can be far off, and in four salts with nearly degenerate d orbitals Fe's Mössbauer splittings were mostly 1.6 to 3 times too large."}, "notes": ["The gradients are for atoms at rest. Vzz is the tensor's principal value of largest size. A coupling is the size of eQVzz/h, for the isotope's tabulated quadrupole moment Q (Stone, IAEA, INDC(NDS)-0833, 2021).", "The gradient at Ni is less sure than the known error says. In our repeats of gradients over 0.3 × 10²¹ V/m² that passed our other checks, our DFT code's and VASP's sizes differed by over a quarter at 17 of 48 sites of Ni and 12 of 44 of Ir, against 4% of all others.", "The gradients are those of the magnetic state, whose order, uneven filling of the orbitals or slight distortion can give a site a gradient or an asymmetry that the structure's symmetry forbids. Where it makes a site's atoms differ, the largest is given. An NQR line leaves out the hyperfine field of that order, which would split it.", "The remaining notes are on the crystal's structure and ground state.", "r²SCAN+rVV10 can give a metal moments that are too large, or that the real one lacks, and can choose the wrong order."], "caution": "Some of these results are doubtful; see the notes after them.", "values": {"sites": {"Cs": {"Vzz_1e21_V_per_m2": -6.36, "asymmetry": 0.13, "isotope": "133Cs", "quadrupole_coupling_size_MHz": 0.528, "highest_NQR_line_MHz": 0.113}, "Ni": {"Vzz_1e21_V_per_m2": -11.9, "asymmetry": 0.58, "isotope": "61Ni", "quadrupole_coupling_size_MHz": 46.6, "highest_NQR_line_MHz": 24.6}, "Rh": {"Vzz_1e21_V_per_m2": -13.7, "asymmetry": 0.28}, "S": {"Vzz_1e21_V_per_m2": 3.7, "asymmetry": 0.84, "Vzz_axis": "along a", "isotope": "33S", "quadrupole_coupling_size_MHz": 6.2, "highest_NQR_line_MHz": 3.45}}}, "structure": {"cell": {"a": 5.903, "b": 10.196, "c": 14.353}, "sites": [["Cs", "8i", 0, 0, 0.3348], ["Ni", "8e", 0.25, 0.25, 0], ["Rh", "4a", 0, 0, 0], ["S", "16m", 0, 0.1774, 0.1022]], "relaxed_in": "r²SCAN+rVV10", "starting_structure": "a calculated one, made by putting other elements into a structure from the Materials Project or the Crystallography Open Database and relaxing it with the learned potential PET-OMat"}, "ground_state": {"method": "r²SCAN+rVV10", "program": "our DFT code", "energy_above_hull_meV_per_atom": 28, "magnetic_order": "ferromagnetic", "kind_of_order_is_decided_in_this_method": false}, "notes_on_the_results": {"notes": ["By Löwdin's projections, S's p orbital along the axis of Vzz holds 1.47 electrons, and the two across it 1.55 each on average. These counts move charge from anions to cations, so they compare only between sites with like neighbours, and to about 0.03 electron. In our tests an imbalance of under 0.2 electron followed the gradient poorly.", "At Cs, Ni and Rh, a coarser mesh of k-points may change the gradient by up to a quarter, or by 0.04 × 10²¹ V/m² where it is small.", "Where the asymmetry is near 1, Vzz's sign and axis say little.", "The remaining notes are on the crystal's structure and ground state.", "The magnetic order is undecided, since the lowest states are too close to rank with confidence.", "The ground state leaves out spin–orbit coupling, which is strong on Rh, and can change or remove the moments, and with them the order and any gap."]}, "run_times": {"this_property": ["Our DFT code, r²SCAN+rVV10 single point with electric field gradients, 2 runs (9 atoms, spin-polarised): 28 s (1,024 k-points) and 45 s (1,920 k-points) on 16 vCPUs (AMD EPYC).", "Our DFT code, r²SCAN+rVV10 single point (9 atoms, 504 k-points, spin-polarised): 29 s on 16 vCPUs (AMD EPYC).", "Together these used 27 vCPU-minutes."]}}